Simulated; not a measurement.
{"film": "amorphous In–Ga–Zn oxide (In:Ga:Zn = 2:3:1)", "defect": "a proton", "series": "Protons in whole cells of amorphous In–Ga–Zn oxides, from film to film", "method": "Plane-wave PAW DFT in our DFT code, at the one k-point (¼, ¼, ¼) and at the film's own fixed lattice. r²SCAN found the structures, with the middle of a smooth cutoff at 330 eV in the searches and then at 540 eV. HSE06, DD-PBE0 and HISS are single points at those structures, at 510 eV. DD-PBE0 has 1/ε∞ = 0.282 of exact exchange, by the film's calculated ε∞, and HISS is a double range-separated hybrid. An even number of electrons was relaxed without spin, and then tested for a lower magnetic state in r²SCAN, but not in the hybrids. \"HSE06, relaxed\" has each structure converged again in HSE06. The search alone was at the k-point (½, ½, ½). A site is named by the metals about its O in the perfect film. The proton was relaxed from three starts on every O, and from more on the lower ones, with no anneal of the film. The hydride was relaxed in holes throughout the cell, and again about the lowest. A minimum or a hop wasn't kept if its atoms that move over 0.5 Å are 20 or more, and form a chain across the cell, and so join their own images. A glass can relax for good when it's disturbed. So at low or limiting minima the defect was undone and the film relaxed, and any gain of over 0.05 eV was added back there, and at each minimum that is nearer to that film than to the first. That test can miss a gain, so a low site may still owe some of its depth to one. It can also find a gain that a form hadn't taken, which puts that form too high. At −1, H was also searched throughout the cell as a hydroxyl beside two electrons that metals trap, mostly by drawing two metals together as the O between them made way. That search was at (¼, ¼, ¼), and passed over any form whose undoing left the glass itself lower. Each such form has its own correction for images. It had no hops, so how fast it arises is unknown. The table's energies are r²SCAN single points at 540 eV on the search's structures. An O's lowest minimum may also be one that the search for hops came upon, and the low sites were searched hardest. The cell's lowest were relaxed again at 540 eV. A linear fit of ours, of the hybrids' energies to interatomic distances, then picked any further minima of charge +1 that a hybrid might put under the lowest, and up to three of those were converged too. One was passed over if it lay in another relaxed film, or if its own or a neighbour's undoing showed a gain in r²SCAN, or by that fit one of over half its depth in a hybrid. No value is the fit's. A formation energy has the Fermi level at the same method's conduction edge, with the atoms at rest, counts O from ½O₂ and H from ½H₂, and has Kumagai and Oba's correction for a charge's images, as the mean over the cell's converged structures at that charge. The level is the Fermi level at which the lowest forms that were found at the two charges tie, wherever they lie in the cell. It's counted from that edge, so one in the gap is negative. Lengths, charges and harmonic wavenumbers are r²SCAN's. In, Ga and Zn count as bonded to O within 2.65, 2.35 and 2.5 Å, and to H within 2.45, 2.2 and 2.25. A bond to O is broken or made if it passes that by 0.15 Å on both sides.", "film's_making": "The film is modelled by 8 cubic, periodic and stoichiometric cells of 174 atoms, with no surface and no hydrogen of their own. A learned potential cooled each from a melt, at 10 K/ps from 1,900 to 700 K, at no pressure. r²SCAN relaxed the cells to zero pressure, though a cube keeps a shear stress of about 1 GPa, and aged them: it put a vacancy (neutral, and +2) or a proton at each O, or a hydride beside each metal atom, relaxed, undid that and relaxed again, and kept any form that was over 0.04 eV lower with no O–O or metal–metal bond. A wider search can still find lower ones. A sputtered or ALD film isn't made so, and its structure may differ.", "known_errors": "In six cells of different compositions, r²SCAN's search for the proton went on with more starts at every O and about 70% more hops, which lowered the lowest site in one, by 0.06 eV. An anneal by a learned potential, of 32 ps at up to 900 K, then led to a deeper site in two, by 0.12 and 0.18 eV (9 and 15% of the long-range barrier), or in all six, by up to 0.5, if changes that span the cell count. None of those cells was of lowered density. Some of a site's depth in a hybrid may be a gain of the film's that r²SCAN lacks. The remaining tests were of defects at single sites in such films. Forms in five compositions were relaxed again in cells eight times as large, in r²SCAN at the lower cutoff and with no new search. Some bare vacancies then gave their electrons to the band, and fell by 0.4 to 1.5 eV (30% of r²SCAN's gap or more), so the small cell can hold forms that a film wouldn't. They were all three neutral ones whose filled level lay within 0.3 eV of the conduction edge, three of 13 from there to 0.7, and seven of nine at +1 within 0.6, but none of 13 deeper forms. With electrons kept at the defect, 39 levels moved by 0.05 eV (root mean square; 4% of that gap), and 81 formation energies by 0.06, but 20 others, in which more than five atoms move over 0.5 Å, by 0.18 (15%). At the same structures, 16 r²SCAN levels differed in VASP by 0.04 eV, and 40 formation energies by 0.07 (root mean squares; 3 and 5% of the gap). From each method's conduction edge, 29 levels lay on average 0.57 eV higher in r²SCAN than in the RPA with G₀W₀'s edge, and 0.40 higher in HSE06 (19 and 14% of G₀W₀'s gap). DD-PBE0's and HISS's differed from the RPA's by 2 and 5% of it (root mean squares), though their gaps are 17% wider. Those tests were made before the hydroxyl was searched at −1. With about twice the starts its energy stayed within 0.05 eV at 17 of 24 sites, fell at six, by up to 0.3 eV (about 25% of r²SCAN's gap), and rose at one, by 0.4. A site then also starts from the whole cell's other minima, which lowered about one in eight, by a median of 0.3 eV and up to 1.2. Others may be missed by as much. In cells eight times as large, 20 forms with two electrons trapped beside one H were relaxed again too. Five of the nine whose filled level lay over r²SCAN's conduction edge or within 0.3 eV of it gave them to the band, but none of 11 deeper ones. With their electrons kept, their levels moved by 0.05 eV (root mean square; 3% of r²SCAN's gap). With the hydroxyl, 13 r²SCAN levels differed in VASP by 0.02 eV (2% of the gap), and 11 lay on average 0.57 eV over the RPA's, HSE06's 0.36 over, DD-PBE0's 0.04 under and HISS's 0.06 over (19, 12, 1 and 2% of G₀W₀'s gap). The correction for images puts its whole charge at the H, which by a model of two point charges lowers its level by about 0.02 eV. ", "lab_check": "We found no measured thermodynamic level or formation energy of this defect in an amorphous film, so those and their trends with composition are unchecked. r²SCAN and HSE06 make H a shallow donor in crystalline ZnO, In₂O₃ and β-Ga₂O₃, as H or muonium is observed to be, while DD-PBE0 and HISS put its (+1/−1) level 0.3 eV under β-Ga₂O₃'s conduction edge. In dense amorphous InGaZnO₄ each method makes the lowest H⁺ stabler than the lowest H⁻ up to the conduction edge, in all eight cells, and in HSE06 no neutral atom was stable at any of 58 sites, as measured carriers and muons imply. A hydroxyl beside two trapped electrons, which was searched after that check, is stabler than the cell's lowest H⁺ at the edge in one of them in DD-PBE0 and HISS, and in none in r²SCAN or HSE06. With no bar set, H⁻'s filled level there (at the 50 or so sites where it stood out from the valence band) was on average 27% shallower in HSE06 than a measured state that grows with H but may be OH's, and 3 to 6% deeper in HISS and DD-PBE0. Five of hydrogen's harmonic wavenumbers in crystalline ZnO and In₂O₃ were 5.3% from measured ones in r²SCAN (root mean square, with the stretches' anharmonicity taken out), which just misses our bar of 5%. HSE06's gap of amorphous InGaZnO₄ is 21% under measured ones, and DD-PBE0's and HISS's are 8 to 9% over.", "cell": {"name": "cell 8", "atoms": "In24 Ga36 Zn12 O102", "side_Å": 12.92, "film's_density_g/cm³": 5.81, "defects_per_cm³": "5e+20"}, "table_in_r²SCAN": {"columns": "the O and its metals; and at its lowest minimum, H's distances to that O and to the next in Å, the furthest move of an atom of the film in Å, and the energy. Energies are in eV, over the table's lowest.", "rows": ["72 In3Zn 0.976 2.34 0.7 1.04", "73 In2Ga 0.973 2.29 0.8 0.95", "74 InGaZn 0.975 1.91 0.3 0.78", "75 In2GaZn 1.026 1.49 1.0 0.54", "76 In2Ga 1.002 1.69 1.1 0.65", "77 In2Ga2 1.031 1.53 1.1 0.75", "78 InGa2 0.985 1.84 0.3 0.98", "79 In2Ga 0.981 1.81 1.1 0.59", "80 Ga3 0.978 1.96 0.4 1.17", "81 InGa2 0.977 2.22 0.3 1.05", "82 InGa2Zn 1.001 1.52 0.8 0.80", "83 Ga2Zn 0.994 1.65 0.5 0.73", "84 In3 0.986 2.05 0.4 0.35", "85 In2Ga 0.983 2.16 0.7 0.82", "86 Ga3 0.984 1.80 0.3 1.15", "87 Ga3 1.001 1.71 0.9 0.85", "88 In2GaZn 0.972 2.17 0.7 0.54", "89 In2Ga 0.984 1.78 0.3 1.39", "90 In2Ga 1.003 1.80 0.3 0.47", "92 InGaZn 0.972 2.27 0.5 0.66", "93 InGa2Zn 1.013 1.61 1.0 0.11", "94 InGa2Zn 0.980 2.07 1.0 0.96", "95 In2Zn2 1.017 1.52 1.0 0.53", "96 In2Ga2 1.026 1.49 0.8 0.29", "97 InGaZn 1.009 1.61 0.5 0.76", "98 In2Ga 0.981 1.90 0.2 1.15", "99 In2Ga 0.992 1.77 0.7 0.53", "100 InGaZn 0.973 2.28 0.4 0.12", "101 InGa3 0.986 1.89 0.7 1.42", "102 InGa2 0.985 2.02 0.8 0.58", "103 InGa2Zn 0.971 2.23 0.7 0.35", "104 Ga3 0.982 2.26 0.2 0.53", "105 In2GaZn 0.967 2.31 0.4 2.02", "106 InGa2 0.981 1.86 0.8 0.98", "107 InGaZn 0.971 2.02 0.5 1.06", "108 Ga3 1.010 1.78 0.5 1.63", "109 InGa2 1.041 1.63 0.5 0.83", "110 Ga2Zn 0.970 2.21 0.9 0.42", "111 In3Ga 1.000 1.81 0.8 2.18", "112 In2Ga2 0.989 1.86 0.8 0.35", "113 InGa2 0.976 1.82 1.4 0.61", "114 InGaZn 0.998 1.74 0.7 0.45", "115 InGa2 1.024 1.49 0.9 0.24", "116 InGa2Zn 0.990 1.67 0.9 0.25", "117 In2Ga2 1.003 1.66 0.8 0.80", "118 GaZn2 0.992 1.69 1.1 0.08", "119 InGaZn 0.995 1.81 0.4 1.02", "120 InGa2Zn 1.022 1.52 0.9 0.74", "121 In2GaZn 0.975 1.79 0.7 1.01", "122 In3 0.985 1.76 0.5 0.00", "123 InGa2 0.976 1.87 0.6 0.42", "124 In2GaZn 0.982 2.00 0.9 1.64", "125 InGa2 1.012 1.72 0.6 0.80", "126 In3Zn 0.971 2.29 0.4 0.65", "127 Ga2Zn 1.001 1.68 0.7 1.03", "128 InGaZn 0.975 2.12 0.8 0.79", "129 In3Ga 0.987 1.70 0.5 1.17", "131 InGaZn 0.979 1.95 0.8 0.14", "132 InGa2 0.998 1.78 0.3 1.02", "133 In2Ga 1.013 1.52 0.7 0.77", "134 InGa2 0.970 2.05 0.3 0.95", "135 InGa2 1.002 1.64 0.4 0.11", "136 InGa2 0.982 2.08 0.3 0.95", "137 In2Ga2 0.987 1.74 0.6 0.96", "138 Ga2Zn 0.977 2.45 0.6 1.23", "139 In3Ga 0.987 1.66 0.5 2.00", "140 In2GaZn 0.991 1.77 0.9 0.88", "142 In2Ga2 1.044 1.51 0.5 0.88", "143 InGa2 0.981 2.06 0.4 0.99", "144 InGa2Zn 1.002 1.64 0.9 0.93", "145 In2Ga 0.976 2.54 0.3 0.86", "146 InGaZn2 1.075 1.39 0.7 0.86", "147 In3Ga 0.990 1.78 0.3 1.33", "148 Ga3 0.990 1.85 1.0 0.90", "149 In2Ga2 0.976 2.00 0.6 1.29", "150 InGa3 1.054 1.43 0.5 1.04", "151 In2Ga 0.988 2.19 0.7 1.36", "152 InGa2 0.984 1.91 0.4 0.69", "153 InGa2 0.980 2.01 0.2 1.23", "154 In2Zn 0.970 2.41 0.4 0.09", "155 Ga3 1.029 1.61 0.3 0.54", "156 In2Ga2 0.983 1.89 0.8 0.97", "157 In2Ga2 1.050 1.48 1.1 1.07", "158 Ga2Zn 0.991 1.89 1.0 0.60", "159 InZn2 0.978 1.93 0.2 0.01", "160 InGa2 0.975 1.94 1.0 0.48", "161 Ga3 1.010 1.59 0.5 1.30", "162 In2GaZn 1.034 1.45 0.8 0.66", "163 In2GaZn 0.980 1.91 1.5 0.87", "164 In2Ga 0.987 1.67 0.4 0.41", "165 Ga2Zn2 0.969 2.40 0.9 1.15", "166 InGa3 1.005 1.57 0.5 1.04", "167 InGa2 0.986 1.91 0.6 0.93", "168 Ga2Zn2 1.001 1.66 0.8 0.27", "169 GaZn2 0.970 2.68 0.4 0.69", "170 InGaZn 0.978 1.88 1.7 0.95", "171 In2Ga 0.974 2.12 1.4 0.16", "172 In2GaZn 1.003 1.66 0.5 1.44", "173 InGa2Zn 0.973 2.18 0.8 0.12"], "mean_eV": 0.81, "standard_deviation_eV": 0.43, "mean_by_metals_eV": {"InGa2Zn": "0.53 at 8 sites", "InGaZn": "0.67 at 10 sites", "InGa2": "0.77 at 18 sites", "In2Ga": "0.78 at 13 sites", "Ga2Zn": "0.80 at 5 sites", "In2Ga2": "0.82 at 9 sites", "Ga3": "1.01 at 8 sites", "In2GaZn": "1.06 at 9 sites", "InGa3": "1.17 at 3 sites", "In3Ga": "1.67 at 4 sites"}}, "O_on_which_no_minimum_was_kept": {"In3": 1, "Ga3": 1, "InGaZn": 1}, "cell's_gap_eV": {"r²SCAN": 1.4, "HSE06": 2.5, "DD-PBE0": 3.52, "HISS": 3.47, "HSE06, relaxed": 2.58}, "lowest_at_charge_+1": [{"site": "O 122 (In3)", "its_metals_in_the_perfect_film_(and_how_many_O_each_has)": "In at 2.12 Å (7 O), In at 2.14 Å (6 O), In at 2.16 Å (5 O)", "hydrogen_is": "a hydroxyl", "hydrogen": [{"nearest_O_Å": 0.985, "next_O_Å": 1.76, "between_those_O_Å": 2.73, "nearest_O's_metals": "In at 2.19 Å (7 O), In at 2.20 Å (6 O)", "Bader_charge_e": 0.61}], "H's_wavenumbers_cm⁻¹": [3320, 1025, 905], "film's_change": {"furthest_move": "In by 0.52 Å", "move_over_0.5_Å": "1 In"}, "atoms_within_3.5_Å_xyz": "H 0.00 0.00 0.00; O -0.58 -0.16 0.78; O 1.34 0.08 -1.15; O -1.48 1.42 -1.47; In 0.45 0.72 2.52; Ga 1.97 1.75 -0.61; In -2.28 1.22 0.86; O 1.54 2.04 1.12; In -0.73 -2.80 -0.01; In 0.19 0.84 -2.80; O 0.21 -2.66 -1.77; In 2.17 -1.90 -1.44; O 0.76 2.88 -1.55", "formation_energy_eV": {"r²SCAN": -1.09, "HSE06": -0.97, "DD-PBE0": -0.57, "HISS": -0.69, "HSE06, relaxed": -0.96}}, {"site": "O 159 (InZn2)", "its_metals_in_the_perfect_film_(and_how_many_O_each_has)": "Zn at 1.90 Å (4 O), Zn at 1.92 Å (4 O), In at 2.07 Å (5 O)", "hydrogen_is": "a hydroxyl", "hydrogen": [{"nearest_O_Å": 0.978, "next_O_Å": 1.93, "between_those_O_Å": 2.76, "nearest_O's_metals": "Zn at 2.03 Å (4 O), Zn at 2.06 Å (4 O), In at 2.29 Å (5 O)", "Bader_charge_e": 0.6}], "H's_wavenumbers_cm⁻¹": [3517, 981, 872], "film's_change": {"furthest_move": "O by 0.24 Å"}, "atoms_within_3.5_Å_xyz": "H 0.00 0.00 0.00; O 0.16 0.52 0.81; O 0.22 0.12 -1.91; In 1.96 1.50 -0.20; Zn -1.46 1.68 1.18; Zn -0.25 -0.73 2.41; Ga -0.88 1.64 -1.99; O 2.81 -0.29 0.34; O -2.15 1.81 -0.68; O -2.27 -1.07 -1.59; O -2.89 -0.35 0.86; Ga -0.73 -1.61 -2.47; O 0.56 2.74 -1.47; O 0.90 -2.44 -1.95; O -1.69 0.59 2.95; Ga -3.37 0.38 -0.86", "formation_energy_eV": {"r²SCAN": -1.09, "HSE06": -0.92, "DD-PBE0": -0.5, "HISS": -0.56, "HSE06, relaxed": -0.86}}, {"site": "O 154 (In2Zn)", "its_metals_in_the_perfect_film_(and_how_many_O_each_has)": "Zn at 1.98 Å (4 O), In at 2.11 Å (5 O), In at 2.11 Å (6 O)", "hydrogen_is": "a hydroxyl", "hydrogen": [{"nearest_O_Å": 0.97, "next_O_Å": 2.41, "between_those_O_Å": 3.14, "nearest_O's_metals": "Zn at 2.17 Å (4 O), In at 2.28 Å (6 O), In at 2.30 Å (6 O)", "Bader_charge_e": 0.58}], "H's_wavenumbers_cm⁻¹": [3688, 860, 711], "film's_change": {"furthest_move": "O by 0.39 Å"}, "atoms_within_3.5_Å_xyz": "H 0.00 0.00 0.00; O -0.67 0.46 -0.53; O -0.17 -1.39 1.96; O 2.21 0.61 0.93; Zn -1.72 1.79 0.81; In -2.04 -1.34 -0.96; Ga 1.45 -0.56 2.29; In 0.35 1.92 -1.96; O -0.84 -2.87 -0.31; Ga 1.59 2.38 1.00; O -0.17 2.81 1.22; O 1.99 0.38 -2.53; O -2.60 0.45 1.95; Ga -1.72 -0.94 2.75; O -0.72 -1.79 -2.78", "formation_energy_eV": {"r²SCAN": -1.0, "HSE06": -0.75, "DD-PBE0": -0.32, "HISS": -0.32, "HSE06, relaxed": -0.7}}], "lowest_H⁻_at_charge_−1,_from_173_starts": [{"hydrogen_is": "H on metal", "hydrogen": [{"nearest_O_Å": 2.438, "its_metals": "In at 1.78 Å (6 O), In at 1.96 Å (5 O)", "Bader_charge_e": -0.42}], "H's_wavenumbers_cm⁻¹": [1663, 1075, 593], "film's_change": {"furthest_move": "O by 0.70 Å", "move_over_0.5_Å": "4 O, 1 Zn and 1 In", "bonds_broken": "1 Ga–O and 2 Zn–O", "bonds_made": "1 In–O and 4 Zn–O"}, "atoms_within_3.5_Å_xyz": "H 0.00 0.00 0.00; In -1.58 -0.77 -0.23; In 0.06 1.94 0.25; O 1.71 1.19 1.27; O -0.08 -2.49 -0.67; O -2.00 1.77 -0.39; O -0.95 -0.24 -2.59; O 2.21 -1.31 -1.07; O -1.19 1.46 2.20; O -1.66 -1.58 1.79; O 0.48 2.32 -1.83; In 3.02 0.15 0.08; In 0.81 -1.45 -2.56; Ga 1.58 -2.65 0.19; O 2.46 -1.68 1.53", "formation_energy_eV": {"r²SCAN": 0.67, "HSE06": 0.55, "DD-PBE0": 0.11, "HISS": 0.19, "HSE06, relaxed": 0.52}}, {"hydrogen_is": "H on metal", "hydrogen": [{"nearest_O_Å": 2.451, "its_metals": "Ga at 1.57 Å (3 O), In at 2.05 Å (5 O)", "Bader_charge_e": -0.44}], "H's_wavenumbers_cm⁻¹": [1893, 1006, 671], "film's_change": {"furthest_move": "O by 0.76 Å", "move_over_0.5_Å": "2 O", "bonds_broken": "1 Ga–O and 1 Zn–O"}, "atoms_within_3.5_Å_xyz": "H 0.00 0.00 0.00; Ga 0.47 -0.53 1.40; In -1.64 1.23 -0.13; O 1.98 1.44 0.05; O -0.87 1.16 -2.05; O -2.31 -1.13 -0.33; O 2.13 -1.30 0.81; O -1.69 0.77 1.91; O -0.50 -2.08 1.74; In 1.12 1.85 -1.77; O 0.84 0.53 2.84; Ga -1.82 -2.68 0.58; O 0.67 -2.29 -2.33; In -0.53 -0.59 -3.29; Zn 2.38 -1.34 -2.01; O 1.52 0.22 -3.03; Ga 3.43 0.12 0.55", "formation_energy_eV": {"r²SCAN": 0.85, "HSE06": 0.72, "DD-PBE0": 0.28, "HISS": 0.27, "HSE06, relaxed": 0.69}}], "level_(+1/−1)_with_H⁻_alone_at_−1,_from_the_conduction_edge_eV": {"r²SCAN": 0.88, "HSE06": 0.76, "DD-PBE0": 0.34, "HISS": 0.44, "HSE06, relaxed": 0.74}, "methods_agree_on_its_sign": true, "lowest_hydroxyls_beside_two_trapped_electrons_at_charge_−1,_from_398_starts": [{"hydrogen_is": "a hydroxyl", "hydrogen": [{"nearest_O_Å": 0.99, "next_O_Å": 1.7, "between_those_O_Å": 2.67, "nearest_O's_metals": "In at 2.13 Å (7 O), In at 2.15 Å (6 O)", "Bader_charge_e": 0.62}], "trapped_electrons": {"of_the_highest_filled_level": "In with 3 O has 28% (and gains 0.89 e), In with 5 O has 6% (and gains 0.12 e)", "closest_of_those_metals": "In–In at 2.94 Å, against 3.24 in the perfect film"}, "H's_wavenumbers_cm⁻¹": [3204, 1022, 969], "film's_change": {"furthest_move": "O by 1.58 Å", "move_over_0.5_Å": "2 O and 1 In", "bonds_broken": "3 In–O", "bonds_made": "1 In–O, 2 Ga–O and 1 Zn–O"}, "atoms_within_3.5_Å_xyz": "H 0.00 0.00 0.00; O -0.60 -0.07 0.79; O 1.30 0.15 -1.08; O -1.50 1.35 -1.61; In 0.44 0.75 2.49; Ga 1.91 1.81 -0.65; In -2.31 1.19 0.80; O 1.55 2.08 1.11; In 0.16 0.60 -2.88; In 1.89 -1.86 -1.56; In -0.51 -3.03 -0.33; O 0.16 -1.50 -2.94; O 0.71 2.93 -1.56; Zn -1.93 -1.88 2.15; O 0.02 -2.98 1.76", "formation_energy_eV": {"r²SCAN": -0.04, "HSE06": -0.32, "DD-PBE0": -0.74, "HISS": -0.58, "HSE06, relaxed": -0.34}, "notes": ["It was relaxed from a minimum that the search at a single site met, and then tested and converged like the others."]}, {"hydrogen_is": "a hydroxyl", "hydrogen": [{"nearest_O_Å": 0.972, "next_O_Å": 2.32, "between_those_O_Å": 3.21, "nearest_O's_metals": "Ga at 2.08 Å (5 O), In at 2.16 Å (6 O), In at 2.28 Å (5 O)", "Bader_charge_e": 0.59}], "trapped_electrons": {"of_the_highest_filled_level": "In with 3 O has 25% (and gains 0.77 e), In with 5 O has 10% (and gains 0.25 e)", "closest_of_those_metals": "In–In at 2.87 Å, against 3.48 in the perfect film"}, "H's_wavenumbers_cm⁻¹": [3619, 983, 717], "film's_change": {"furthest_move": "O by 1.00 Å", "move_over_0.5_Å": "4 O, 1 Zn and 1 In", "bonds_broken": "2 In–O, 1 Ga–O and 2 Zn–O", "bonds_made": "2 In–O, 1 Ga–O and 4 Zn–O"}, "atoms_within_3.5_Å_xyz": "H 0.00 0.00 0.00; O 0.46 0.66 -0.55; O -0.45 -1.04 2.02; O 1.29 -2.05 -0.27; Ga 1.77 1.57 0.79; O 0.13 1.76 1.79; In -1.33 1.35 -1.77; O -2.40 0.97 0.38; In 1.96 -0.31 -1.77; Ga 1.04 -1.97 1.54; Ga -0.26 0.50 3.09; In -2.64 -0.74 1.69; O 3.16 0.60 -0.21; Ga -1.56 2.57 1.28; O 2.54 -0.93 1.99; In -2.48 -1.28 -1.90; O -1.36 3.15 -0.58; O 1.05 -1.72 -2.86", "formation_energy_eV": {"r²SCAN": 0.19, "HSE06": -0.07, "DD-PBE0": -0.49, "HISS": -0.37, "HSE06, relaxed": -0.11}}, {"hydrogen_is": "a hydroxyl", "hydrogen": [{"nearest_O_Å": 0.985, "next_O_Å": 1.73, "between_those_O_Å": 2.7, "nearest_O's_metals": "In at 2.13 Å (6 O), In at 2.17 Å (6 O)", "Bader_charge_e": 0.61}], "trapped_electrons": {"of_the_highest_filled_level": "Ga with 3 O has 20% (and gains 0.59 e), In with 4 O has 13% (and gains 0.41 e)", "closest_of_those_metals": "Ga–In at 2.62 Å, against 3.35 in the perfect film"}, "H's_wavenumbers_cm⁻¹": [3306, 1005, 950], "film's_change": {"furthest_move": "O by 0.89 Å", "move_over_0.5_Å": "1 O, 1 In and 1 Zn", "bonds_broken": "1 In–O, 1 Ga–O and 1 Zn–O"}, "atoms_within_3.5_Å_xyz": "H 0.00 0.00 0.00; O -0.57 -0.11 0.79; O 1.25 0.17 -1.18; O -1.60 1.47 -1.52; In 0.40 0.79 2.52; In -2.29 1.16 0.76; Ga 1.87 1.84 -0.65; O 1.46 2.14 1.09; In 0.08 0.89 -2.82; In 1.97 -1.85 -1.52; In -0.56 -3.07 0.11; O 0.01 -2.55 -1.88; O 0.63 2.93 -1.58", "formation_energy_eV": {"r²SCAN": 0.37, "HSE06": 0.24, "DD-PBE0": -0.15, "HISS": 0.04, "HSE06, relaxed": 0.19}, "notes": ["Here, in r²SCAN and HSE06, the highest filled level lies over the conduction edge or within 0.3 eV of it, so in a larger cell the band may take its electrons."]}, {"hydrogen_is": "a hydroxyl", "hydrogen": [{"nearest_O_Å": 0.987, "next_O_Å": 1.74, "between_those_O_Å": 2.71, "nearest_O's_metals": "In at 2.16 Å (7 O), In at 2.19 Å (6 O)", "Bader_charge_e": 0.61}], "trapped_electrons": {"of_the_highest_filled_level": "Ga with 3 O has 26% (and gains 0.74 e), In with 5 O has 14% (and gains 0.36 e)", "closest_of_those_metals": "Ga–In at 2.76 Å, against 3.38 in the perfect film"}, "H's_wavenumbers_cm⁻¹": [3264, 1029, 959], "film's_change": {"furthest_move": "O by 1.73 Å", "move_over_0.5_Å": "2 O and 1 In", "bonds_broken": "1 In–O, 2 Ga–O and 1 Zn–O", "bonds_made": "1 In–O"}, "atoms_within_3.5_Å_xyz": "H 0.00 0.00 0.00; O -0.56 -0.17 0.79; O 1.27 0.12 -1.17; O -1.50 1.37 -1.49; In 0.50 0.66 2.52; Ga 1.91 1.77 -0.65; In -2.28 1.13 0.90; O 1.55 2.03 1.11; In 0.13 0.70 -2.82; In -0.61 -2.92 -0.02; O 0.02 -2.41 -1.95; In 2.12 -1.98 -1.14; O 0.73 2.93 -1.54", "formation_energy_eV": {"r²SCAN": 0.42, "HSE06": 0.22, "DD-PBE0": -0.2, "HISS": -0.09, "HSE06, relaxed": 0.19}}], "that_level_with_the_lower_of_H⁻_and_a_hydroxyl_beside_two_trapped_electrons_eV": {"r²SCAN": 0.53, "HSE06": 0.33, "DD-PBE0": -0.08, "HISS": 0.05, "HSE06, relaxed": 0.31}, "methods_agree_on_that_one's_sign": false, "notes": ["The defect was undone at 71 minima of charge +1, and gains of up to 0.16 eV were added back at 5 of all 329."], "run_times": ["rough r²SCAN relaxations of a search, in our DFT code, 188 runs (174 to 175 atoms): 85 to 3,314 s each on 4 vCPUs (AMD EPYC, Intel Xeon).", "r²SCAN single points at the search's sites, with the search for lower states, in our DFT code, 5 runs (175 atoms): 18 to 95 s each on one H100.", "r²SCAN relaxation and single point, in our DFT code, 15 runs (174 to 175 atoms): 155 to 787 s each on 8 vCPUs (AMD EPYC, AMD EPYC 9755, Intel Xeon).", "single points in HSE06, DD-PBE0, HISS, with the search for lower states, in our DFT code, 33 runs (174 to 175 atoms): 39 to 67 s each on one H100.", "HSE06 relaxation and single point, in our DFT code, 14 runs (174 to 175 atoms): 24 to 36 s each on one H100.", "single points in r²SCAN, HSE06, DD-PBE0, HISS, with the search for lower states, in our DFT code (174 atoms): 132 s on one H100.", "single points in HSE06, with the search for lower states, in our DFT code (174 atoms): 39 s on one H100.", "the whole cell's rough r²SCAN force constants, by finite differences, in our DFT code, 26 runs (175 atoms): 142 to 207 s each on one H100.", "r²SCAN saddle search and single point, in our DFT code, 19 runs (175 atoms): 207 to 556 s each on 8 vCPUs (AMD EPYC, Intel Xeon).", "HSE06 saddle search and single point, in our DFT code, 18 runs (175 atoms): 30 to 53 s each on one H100.", "the molecule H₂ in each method, in our DFT code (2 atoms): 59 s on one H200.", "r²SCAN force constants by finite differences, in our DFT code, 13 runs (175 atoms): 199 to 808 s each on 8 vCPUs (AMD EPYC, AMD EPYC 9755, Intel Xeon)."]}